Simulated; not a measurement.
{"formula": "Tl2AgGaF6", "space_group": "Fm-3m", "property": "Bader charges", "method": {"name": "r²SCAN, with Bader's analysis of the density", "program": "our DFT code", "known_error": "In our tests on over 100 crystals, our DFT code's and VASP's mean charges of an element differed by 0.01 e in the median, and by about 0.3 e at most, in perchlorates, where our DFT code's match a calculation with all the electrons."}, "notes": ["A Bader charge is not an oxidation state: in a salt it's usually smaller, and in an alloy it also counts how the atoms share the space.", "Our own script averages the atoms' charges, and gives any maximum of the density on a bond between two like atoms of a non-metal or metalloid to those atoms.", "The values leave out spin–orbit coupling.", "The remaining notes are on the crystal's structure and ground state.", "r²SCAN puts Cu's and Ag's filled d levels too high, so such a compound's gap is typically 1 to 2 eV too narrow, and can close.", "With spin–orbit coupling a gap in r²SCAN is usually too narrow, so it needn't be nearer the real one than the gap without."], "values": {"mean_charges_e": {"Tl": 0.9, "Ag": 0.81, "Ga": 2.18, "F": -0.8}, "mean_basin_volumes_Å3": {"Tl": 27.3, "Ag": 17.8, "Ga": 6.4, "F": 13.4}}, "structure": {"cell": {"a": 8.601}, "sites": [["Tl", "8c", 0.25, 0.25, 0.25], ["Ag", "4a", 0, 0, 0], ["Ga", "4b", 0.5, 0.5, 0.5], ["F", "24e", 0.2796, 0, 0]], "relaxed_in": "r²SCAN", "starting_structure": "a calculated one from the Alexandria database"}, "ground_state": {"method": "r²SCAN", "program": "our DFT code", "energy_above_hull_meV_per_atom": 0, "magnetic_order": "none"}, "run_times": {"this_property": ["Our DFT code, r²SCAN single point with Bader charges (10 atoms, 6×6×6 k-mesh): 18 s on 4 vCPUs (Intel Xeon)."]}}